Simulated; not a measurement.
{"step": "Ni(EtCp)* + H* → Ni* + EtCpH*", "abbreviations": {"EtCpH": "1-ethylcyclopentadiene, C7H10", "EtCp": "ethylcyclopentadienyl, C7H9"}, "face": "Ni₂Al₃(10-11)", "about": "Part of a network of reactions for the thermal atomic layer deposition of Ni2Al3 on itself. The slab was cut from the crystal at rev-vdW-DF2's lattice (a = 4.023, c = 4.895 Å), and is 8.5 Å thick, with its lowest 56% of atoms held and Al outermost. In rev-vdW-DF2 it had the lowest surface energy of 27 endings of 9 low-index faces that aren't polar, each in its smallest cell, at chemical potentials midway between those of the film's equilibria with its two neighbouring solids. In rev-vdW-DF2's tests of this slab with Cl, CO and an adatom, a finer k-mesh than the energies' moved an energy of adsorption by up to 0.01 eV (0.9%), a wider cell (where the site was the same) by 0.01 eV (0.9%), and more held layers by 0.04 eV (2.9%), where the percentages are of those energies' mean size.", "method": "Plane-wave PAW DFT in our DFT code. rev-vdW-DF2 made the structures and vibrations, from starts that learned potentials proposed, and r²SCAN+rVV10, optB88-vdW and RPBE are single points on those structures. optB88-vdW is close kin to rev-vdW-DF2, so their agreement shows little, and RPBE has no dispersion, so it binds large fragments too weakly. A star marks what is adsorbed. Each fragment is alone in its cell on a clean face, where a film that grows is crowded and rough. Energies are electronic, with no zero-point energy unless they say so. The slab is Al60Ni30, with its lowest 50 atoms held, in a cell of 1.21 nm² by 27.5 Å, with a dipole correction. Its k-mesh is 2×2 shifted for structures and 3×3 for energies, which are extrapolated from a Gaussian smearing of 0.2 eV. Each energy had a search for lower electronic states. rev-vdW-DF2's also tested for a magnet, and the other methods have spin only where it found one. Wavenumbers are with the slab held still, so by the reduced mass the stretch of a bond to one of its atoms is too low, by up to about half where that atom is much the lighter. Reactants and products are each at their lowest found, and apart, from runs that aren't among those timed here. Atoms count as bonded within 1.22 times the sum of their covalent radii plus 0.1 Å, and hollows of different stacking aren't told apart.", "search": "The learned potential PET-MAD began 64 scans, and refined the lowest. Another learned potential climbed from 32 copies of the lowest tops. DFT tried 3 of the lowest paths, and a lower one may exist. Moves between sites and conformers are taken to be faster than the step. One calculator jumped between all these structures, which is the likely cause of any warning on its trajectory's energy.", "known_errors": ["Against 15 barriers of small molecules on Ru, Rh, Ir and NiAl, derived from measurements (three are those of functionals that match molecular beams, one of them RPBE), the mean absolute error was 0.41 eV (46% of the mean size) in rev-vdW-DF2, 0.50 (55%) in r²SCAN+rVV10, 0.35 (39%) in optB88-vdW and 0.16 (18%) in RPBE. On average rev-vdW-DF2 put the 7 from the gas 0.56 eV (77%) too low, the 5 splittings on the surface 0.29 eV (31%) too low and the 3 recombinations 0.28 eV (22%) too high. In rev-vdW-DF2, 29 differences between them of over 0.2 eV (0.87 on average) were 58% off, and 86% had the right sign. So rev-vdW-DF2 missed our pass mark (0.2 eV and 25%, with differences under 50% off and 85% right in sign). RPBE met it. Trends between faces are barely tested. No measured case had a halogen, a precursor or a large ligand, or was on Mo or a silicide.", "In all 26 whole reactions that were checked against tabulated enthalpies (of metal halides, carbonyls and RuO₄), all four methods put the way from the gaseous precursor to the film too far uphill, by a mean 1.6 to 1.9 eV a molecule (47% to 57% of the mean size). Their spread doesn't show this error, and how it's shared among the steps is unknown.", "A random 162 steps were searched again on PET-MAD alone, about three times as hard and from another seed. In rev-vdW-DF2 its top was over 0.1 eV lower (about 14% of a typical barrier) in 24, and that much higher in 11. Only 10 of the lower ones were converged saddles that lead to the products, and those were at most 0.5 eV lower.", "As a test of the program alone, VASP made r²SCAN+rVV10 single points on the same structures for 1099 steps of smaller fragments without spin. Its barriers differed from our DFT code's by a mean 0.004 eV (0.6% of their mean size), and by at most 0.03."], "outcome": "The top is a saddle that was converged on DFT's forces, with a negative curvature along its mode. DFT relaxations from its two sides gave the structures before and after it. Those could stop at 0.05 eV/Å, so either may be a shelf and no true minimum. It's the highest point of a path of several stages, not all of which DFT followed.", "top_above_the_reactants_eV": {"r²SCAN+rVV10": 3.02, "optB88-vdW": 2.74, "RPBE": 3.01}, "reaction_energy_eV": {"rev-vdW-DF2": 0.98, "r²SCAN+rVV10": 1.36, "optB88-vdW": 0.93, "RPBE": 1.14, "range": "0.43 eV, 39% of their mean size (0.43 eV without RPBE)", "signs": "agree"}, "rates": {"about": "By transition-state theory, at kT/h over the highest in free energy of the top and the two sides, with no tunnelling, diffusion or count of equivalent paths. Where two fragments meet, a constant is per site, and is to be multiplied by both coverages. The adsorbate's atoms vibrate harmonically on a rigid slab, with imaginary modes and those under 50 cm⁻¹ raised to that, which understates the entropy of what is loosely bound.", "°C": [200, 300, 400], "forward": {"rev-vdW-DF2_zero_point_change_to_the_top_eV": 0.06, "rev-vdW-DF2_prefactor_over_the_top_at_300_°C_per_s": "9.3e+11", "log10_rate_constant_per_s": {"rev-vdW-DF2": [-16.9, -11.9, -8.3], "r²SCAN+rVV10": [-20.8, -15.1, -11.1], "optB88-vdW": [-17.8, -12.6, -9.0], "RPBE": [-20.7, -15.0, -11.0], "range": [3.9, 3.2, 2.8], "range_without_RPBE": [3.9, 3.2, 2.8]}}, "backward": {"rev-vdW-DF2_zero_point_change_to_the_top_eV": -0.02, "rev-vdW-DF2_prefactor_over_the_top_at_300_°C_per_s": "8.8e+12", "log10_rate_constant_per_s": {"rev-vdW-DF2": [-4.6, -1.5, 0.6], "r²SCAN+rVV10": [-4.6, -1.5, 0.7], "optB88-vdW": [-6.1, -2.8, -0.4], "RPBE": [-6.7, -3.2, -0.8], "range": [2.1, 1.7, 1.5], "range_without_RPBE": [1.5, 1.3, 1.1]}}}, "in_rev-vdW-DF2": {"apart": {"Ni(EtCp)*": "Ni to 4 Al", "H*": "H to 1 Al", "Ni*": "Ni to 4 Al", "EtCpH*": "C to 1 Al (×4)"}, "along_the_path": {"before": {"eV_against_the_top_on_the_structures_mesh": -1.81, "parting_Ni1–C12_Å": 2.12, "forming_C10–H18_Å": 1.1, "bonded": "Ni to 4 Al"}, "top": {"eV_against_the_top_on_the_structures_mesh": 0.0, "parting_Ni1–C12_Å": 2.1, "forming_C10–H18_Å": 1.11, "bonded": "Ni to 5 Al and 2 Ni; C to 1 Al"}, "after": {"eV_against_the_top_on_the_structures_mesh": -2.22, "parting_Ni1–C12_Å": 3.74, "forming_C10–H18_Å": 1.12, "bonded": "Ni to 8 Al; C to 1 Al (×4)"}}, "at_the_top": {"bonds_to_the_slab_Å": {"Ni1–Al(s)": [2.25, 2.29, 2.36, 2.44, 2.92], "Ni1–Ni(s)": [2.68, 2.73], "C9–Al(s)": [2.13]}, "own_bonds_Å": {"C2–C6": 1.52, "C6–C9": 1.53, "C9–C10": 1.55, "Ni1–C12": 2.1, "C10–C12": 1.54, "C12–C14": 1.47, "C9–C16": 1.47, "C14–C16": 1.38}, "bader_charge_e": "not given, as its basins were doubtful", "work_function_eV": {"clean": 3.87, "with_it": 3.75}, "d_band_centre_of_the_bonded_atoms_when_clean_eV": -2.2, "largest_move_of_a_slab_atom_Å": 1.0, "wavenumbers_cm-1": "49i 62 72 86 113 130 160 210 217 224 252 280 323 402 447 523 595 731 744 756 800 863 885 923 943 986 1007 1039 1045 1051 1112 1121 1154 1203 1228 1254 1308 1335 1348 1404 1424 1428 1437 1444 2822 2837 2851 2856 2876 2919 2967 3010 3066 3085"}}, "notes_on_the_results": {"doubts": ["The top moves an atom of the slab by 1.0 Å, so it doesn't simply lie on the face as that was cut.", "The minimum just after the top lies 0.63 eV below the products apart, so the way back from there is that much higher."]}, "run_times": ["a search for a fragment's poses with the learned potential PET-MAD (107 atoms): 703 s on 16 vCPUs (Intel Xeon).", "a search for a step's saddles with the learned potential PET-MAD (108 atoms): 5,154 s on 16 vCPUs (AMD EPYC).", "rev-vdW-DF2 search for a saddle and its ends in our DFT code, with the learned potential PET-MAD choosing the steps (108 atoms): 2,267 s on 16 vCPUs (AMD EPYC).", "rev-vdW-DF2 relaxation of a slab in our DFT code (90 atoms): 31 s on 16 vCPUs (AMD EPYC).", "rev-vdW-DF2 single point on a slab in our DFT code, with a search for lower electronic states, 3 runs (90 to 108 atoms): 22 to 587 s each on 16 vCPUs (AMD EPYC, Intel Xeon).", "r²SCAN+rVV10 single point on a slab in our DFT code, with a search for lower electronic states, 2 runs (90 to 108 atoms): 200 to 209 s each on 16 vCPUs (Intel Xeon).", "optB88-vdW single point on a slab in our DFT code, with a search for lower electronic states, 2 runs (90 to 108 atoms): 83 to 123 s each on 16 vCPUs (Intel Xeon).", "RPBE single point on a slab in our DFT code, with a search for lower electronic states, 2 runs (90 to 108 atoms): 135 to 205 s each on 16 vCPUs (Intel Xeon).", "searches for saddles and their ends with a learned potential, and not DFT (108 atoms): 30 s on one shared H100.", "rev-vdW-DF2 force constants of an adsorbate by finite differences in our DFT code, 3 runs (108 atoms): 543 to 1,027 s each on 16 vCPUs (AMD EPYC, Intel Xeon)."]}